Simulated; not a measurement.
{"formula": "Ba4Au9In13", "space_group": "P-6m2", "property": "Mössbauer parameters", "of": {"nucleus": "197Au"}, "method": {"name": "r²SCAN", "program": "dft", "known_error": "Those of linear gold(I) were 11 to 38% too small, and those of square-planar gold(III) up to 1.9 mm/s off, most of all where the measured one is near zero."}, "notes": ["Spin–orbit coupling is left out, which can move the gradients at and beside Au and In. In our tests it moved some heavy elements' by next to nothing, and Bi's in Bi₂Se₃ by over half.", "Where the asymmetry is near 1, the signs and Vzz's axis say little.", "The line was fitted to shifts from −1.47 to +2.45 mm/s, so one outside that range may be further off."], "caution": "Some of these results are doubtful; see the notes after them.", "values": {"sites": {"Au1": {"isomer_shift_mm_per_s": null, "quadrupole_splitting_mm_per_s": -1.11, "Vzz_1e21_V_per_m2": -10.0, "asymmetry": 0.48, "Vzz_axis": "at right angles to c (towards a neighbouring In)"}, "Au2": {"isomer_shift_mm_per_s": null, "quadrupole_splitting_mm_per_s": -0.53, "Vzz_1e21_V_per_m2": -4.37, "asymmetry": 0.94, "Vzz_axis": "at right angles to c"}, "Au3": {"isomer_shift_mm_per_s": null, "quadrupole_splitting_mm_per_s": -0.47, "Vzz_1e21_V_per_m2": -4.4, "asymmetry": 0.01, "Vzz_axis": "along c"}}}, "structure": {"cell": {"a": 12.802, "c": 4.613}, "sites": [["Ba", "1a", 0, 0, 0], ["Ba", "3k", 0.4627, 0.5373, 0.5], ["Au", "3j", 0.2099, 0.7901, 0], ["Au", "3j", 0.5831, 0.4169, 0], ["Au", "3k", 0.8764, 0.1236, 0.5], ["In", "1c", "1/3", "2/3", 0], ["In", "3k", 0.1329, 0.8671, 0.5], ["In", "3k", 0.7484, 0.2516, 0.5], ["In", "6l", 0.3251, 0.0431, 0]], "relaxed_in": "r²SCAN", "starting_structure": "a guess, made by putting other elements into another crystal's structure, and relaxing or resizing it with learned potentials"}, "ground_state": {"method": "r²SCAN", "program": "dft", "energy_above_hull_meV_per_atom": 0, "magnetic_order": "none"}, "notes_on_the_results": {"notes": ["The parameters are for atoms at rest. Velocities are for the γ ray of 77.3 keV. The splitting has the sign of eQVzz, for the ground level's tabulated quadrupole moment Q of +547 mb (Stone, IAEA, INDC(NDS)-0833, 2021). A site's number counts its element's sites in the structure's order.", "At Au1 the isomer shift comes out as +4.06 mm/s.", "At Au2 the isomer shift comes out as +3.38 mm/s.", "At Au2, a coarser mesh of k-points changes the quadrupole splitting by 0.02 mm/s.", "At Au3 the isomer shift comes out as +3.85 mm/s.", "At Au3, a coarser mesh of k-points changes the quadrupole splitting by 0.07 mm/s.", "By Löwdin's projections in the DFT code, Au1's d orbitals hold 9.63 electrons, and dxy + dx²−y² − (dxz + dyz)/2 − dz² is +0.01, with z along the axis of Vzz; Au2's d orbitals hold 9.66 electrons, and dxy + dx²−y² − (dxz + dyz)/2 − dz² is +0.03, with z along the axis of Vzz; Au3's d orbitals hold 9.61 electrons, and dxy + dx²−y² − (dxz + dyz)/2 − dz² is +0.01, with z along the axis of Vzz. These counts move charge from anions to cations, so they compare only between sites with like neighbours, and to about 0.03 electron. A positive imbalance makes Vzz more positive, but uneven p orbitals, which aren't counted, often outweigh it.", "The isomer shift is against a source in Pt, from the density at the nucleus by a straight line that is fitted to the measured shifts of 12 sites. It misses those by nearly a fifth of their range, so the shift isn't given as a value."]}, "run_times": {"this_property": ["r²SCAN single point with electric field gradients (26 atoms, 176 k-points): 67 s on 4 vCPUs (Intel Xeon).", "r²SCAN single point with electric field gradients on a coarser k-mesh as a check (26 atoms, 144 k-points): 86 s on 4 vCPUs (Intel Xeon).", "r²SCAN single point (26 atoms, 176 k-points): 69 s on 16 vCPUs (Intel Xeon).", "Together these used 29 vCPU-minutes."]}}